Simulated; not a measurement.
{"formula": "Hg3ZnS4", "space_group": "P-43m", "property": "point defect", "of": {"defect": "La on Hg's site"}, "method": {"name": "HSE06 supercell at one k-point, with the atoms held where r²SCAN+rVV10 left them after a search in PBEsol, and corrected for its size", "program": "VASP 6.6.1, with our DFT code for the band gap and the permittivities, and pydefect 0.10.1 for the correction", "known_error": "Twenty donors' levels were 0.13 eV from measured ones on average, but the eight deeper than 0.1 eV were 0.3 off and the worst 1.2."}, "notes": ["Charges from +1 to −1 were calculated, in a supercell of 48 atoms whose images lie 10.0 Å apart. There, at one mean-value k-point, away from Γ, VASP relaxed eleven defect structures with PBEsol, and then, with r²SCAN+rVV10, the best at each charge that the defect held. A relaxation stops, often at its first step in the second functional, once it is predicted to gain under 4 meV more in the first or 8 meV in the second, and that gain is counted. One that runs out of steps may have up to 50 meV left. The size correction (after Kumagai and Oba) uses a static permittivity of 18.5, from our DFT code's perturbation theory with r²SCAN. That functional gives this crystal a direct gap of only 0.44 eV, so the permittivity is a rough one, from a coarse k-mesh that avoids the points of high symmetry.", "Only the nearest neighbours are listed, so longer bonds may be left out.", "A shallow level's depth isn't the hybrid's own, since the model takes its mass and permittivity from the study in r²SCAN."], "caution": "Some of these results are doubtful; see the notes after them.", "values": {"host_band_gap_eV": 1.04, "stable_charges": [1, 0], "transition_levels": [{"charges": "+1/0", "above_valence_band_eV": 1.04, "below_conduction_band_eV": 0.0, "kind": "shallow donor"}]}, "structure": {"cell": {"a": 5.757}, "sites": [["Hg", "3c", 0, 0.5, 0.5], ["Zn", "1a", 0, 0, 0], ["S", "4e", 0.2343, 0.2343, 0.2343]], "relaxed_in": "r²SCAN+rVV10", "starting_structure": "a calculated one from the Alexandria database"}, "ground_state": {"method": "r²SCAN+rVV10", "program": "our DFT code", "energy_above_hull_meV_per_atom": 42, "magnetic_order": "none"}, "notes_on_the_results": {"notes": ["VASP then ran HSE06 on two of the defect's structures and on the perfect cell, with the atoms held. Those are the states that were stable in r²SCAN or might become so, with any other spin that lay lowest in PBEsol but that neither of the two could hold, and the hybrid hasn't tested any other charge. The valence-band top is the perfect cell's highest level, moved by r²SCAN's step from its k-point to the true top, and the gap of 1.0 eV is HSE06's by our DFT code. These values leave out spin–orbit coupling, which narrows the ground state's gap by 0.04 eV.", "As the Fermi level rises through the gap, the defect's charge goes from +1 to 0. (+1/0) is shallow: no deeper state of its electron was found, and a hydrogen-like model with a calculated band mass of 0.085 free-electron masses binds it by under 0.01 eV. No negative state was found to be stable in the gap.", "Counting from the valence-band top, the study from r²SCAN+rVV10's energies, in the same gap, has (+1/0) shallow, under 0.01 eV from the conduction-band bottom by a hydrogen-like model.", "At a charge of +1, it has 4 S at 2.74 Å, where Hg had 4 S at 2.55 Å.", "In HSE06 some of the charge is in a band at a charge of 0, so that state is left out.", "Where La has a partly filled d or f shell, its levels are less sure, since its structures and spins come from semilocal functionals, and a hybrid too can misplace such a shell. At a charge of −1 the extra electrons spread widely from each of the search's usual starting structures that settled in PBEsol, whose conduction band lies too low. So four distorted starting structures were relaxed again at a k-point where that band lies 0.30 eV higher. The lowest structure that kept those electrons localised was relaxed in r²SCAN+rVV10 at the usual k-point, and kept them there too.", "These further numbers aren't settled. A state at a charge of 0 isn't counted, since some of the charge is in a band. If it is counted, then by HSE06's own states, at +1 and 0, (+1/0) lies 1.43 eV inside the conduction band. The energy of so spread an electron depends on the cell. At its one k-point, the perfect crystal's lowest empty level lies 1.65 eV above the conduction-band bottom, and the electron gains up to 0.11 eV by exchange with itself.", "The remaining notes are on the crystal's structure and ground state.", "In r²SCAN+rVV10, a gap as narrow as this crystal's is often half the real one, or less."]}, "run_times": {"this_property": ["Our DFT code, r²SCAN single point, 2 runs (8 atoms): 4 s (54 k-points) and 6 s (256 k-points) on 4 vCPUs (AMD EPYC).", "Our DFT code, r²SCAN single point with band energies, 3 runs (8 atoms): from 5 s (128 k-points, bands at 2 k-points) to 12 s (128 k-points, bands at 48 k-points) on 4 vCPUs (AMD EPYC), summing to 25 s.", "Our DFT code, HSE06 single point with band energies (8 atoms, 5×5×5 k-mesh, bands at 2 k-points): 45 s on 16 vCPUs (AMD EPYC).", "Our DFT code, r²SCAN DFPT permittivity and Born charges with their ground state (8 atoms, 54 k-points): 1.7 min on 4 vCPUs (AMD EPYC).", "Our DFT code, r²SCAN DFPT Γ-point phonons with their ground state (8 atoms, 54 k-points): 9.4 min on 4 vCPUs (AMD EPYC).", "pydefect, finite-size charge corrections, 14 runs: 2 to 3 s each on 4 vCPUs (AMD EPYC), summing to 29 s.", "Its runs, timed or not, include those on the perfect crystal, and the semilocal search for the defect's structures."]}}